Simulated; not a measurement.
{"formula": "Na2S", "space_group": "Fm-3m", "property": "the elastic constants, and the bulk, shear and Young's moduli, in a hybrid", "method": {"name": "small strains in a hybrid, starting from the crystal as relaxed in r²SCANh", "program": "dft", "run_in": "r²SCANh", "as_run": ["The DFT code strained the relaxed crystal in r²SCANh. Its stresses are corrected for a coarse k-mesh by runs of r²SCAN."], "in_general": "The crystal is strained slightly along each independent direction, in the hybrid that relaxed it and its own magnetic order. Each cell's atoms are relaxed on a coarse k-mesh, and r²SCAN's change of stress on a fine one corrects for that, except in a magnetic or correlated insulator, or where a strain nearly closes r²SCAN's gap. The moduli are Hill's means at 0 K. The DFT code relaxes the crystal and each strained cell's atoms, and gives the stresses. Our own scripts combine them and fit the constants."}, "notes": ["The DFT code strained the relaxed crystal in r²SCANh. Its stresses are corrected for a coarse k-mesh by runs of r²SCAN."], "values": {"bulk_modulus_in_GPa": 31, "shear_modulus_in_GPa": 20, "Young's_modulus_in_GPa": 49}, "structure": {"cell": {"a": 6.509}, "sites": [["Na", "8c", 0.25, 0.25, 0.25], ["S", "4a", 0, 0, 0]], "relaxed_in": "r²SCANh", "starting_structure": "a measured one from the Crystallography Open Database"}, "notes_on_the_results": {"notes": ["Elastic constants in GPa (atoms relaxed under strains of about 1%): C₁₁ = 58.1, C₁₂ = 17.0, C₄₄ = 19.3.", "A polycrystal, by Hill's mean: bulk modulus 30.7 GPa, shear modulus 19.8 GPa, Young's modulus 48.9 GPa, Poisson's ratio 0.23.", "Held at the hybrid's lattice and not its own, and with its atoms relaxed, r²SCAN gives a bulk modulus of 30.9 GPa and a shear modulus of 19.7 GPa."]}, "run_times": {"this_calculation": ["r²SCAN relaxation in a fixed cell for the elastic constants, 3 runs (3 atoms, 7×7×7 k-mesh): from 3 s (1 step) to 5 s (3 steps) on 4 vCPUs (AMD EPYC), summing to 13 s.", "r²SCANh relaxation in a fixed cell for the elastic constants, 2 runs (3 atoms, 4×4×4 k-mesh, 1 step): 3 s each on 16 vCPUs (AMD EPYC).", "r²SCAN single point for the elastic constants, 4 runs (3 atoms): from 3 s (4×4×4 k-mesh) to 4 s (7×7×7 k-mesh) on 4 vCPUs (AMD EPYC), summing to 13 s.", "Together these used 3.3 vCPU-minutes."]}}